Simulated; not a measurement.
{"formula": "Rb2YGaBr6", "space_group": "P2_1/c", "property": "Bader charges", "method": {"name": "r²SCAN+rVV10, with Bader's analysis of the density", "program": "our DFT code", "known_error": "In our tests on over 100 crystals, our DFT code's and VASP's mean charges of an element differed by 0.01 e in the median, and by about 0.3 e at most, in perchlorates, where our DFT code's match a calculation with all the electrons."}, "notes": ["A Bader charge is not an oxidation state: in a salt it's usually smaller, and in an alloy it also counts how the atoms share the space.", "Our own script averages the atoms' charges, and gives any maximum of the density on a bond between two like atoms of a non-metal or metalloid to those atoms.", "The remaining notes are on the crystal's structure and ground state.", "The gap of a halide in r²SCAN+rVV10 is typically 25 to 35% too narrow, by our tests."], "values": {"mean_charges_e": {"Rb": 0.86, "Y": 2.08, "Ga": 0.69, "Br": -0.75}, "mean_basin_volumes_Å3": {"Rb": 29.0, "Y": 14.7, "Ga": 23.3, "Br": 41.8}}, "structure": {"cell": {"a": 7.561, "b": 8.279, "c": 13.341, "beta": 123.08}, "sites": [["Rb", "4e", 0.2849, 0.0862, 0.7488], ["Y", "2a", 0, 0, 0], ["Ga", "2d", 0.5, 0, 0.5], ["Br", "4e", 0.1406, 0.0209, 0.2407], ["Br", "4e", 0.2183, 0.7081, 0.0468], ["Br", "4e", 0.3522, 0.1765, 0.0456]], "relaxed_in": "r²SCAN+rVV10", "starting_structure": "a calculated one from the Alexandria database"}, "ground_state": {"method": "r²SCAN+rVV10", "program": "our DFT code", "energy_above_hull_meV_per_atom": 50, "magnetic_order": "none"}, "run_times": {"this_property": ["Our DFT code, r²SCAN+rVV10 single point with Bader charges (20 atoms, 60 k-points): 15 s on 16 vCPUs (Intel Xeon)."]}}